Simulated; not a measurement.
{"formula": "ZrIrIn", "space_group": "Pnma", "property": "orbital make-up of the electronic states", "method": {"name": "r²SCAN, with Löwdin's projections of the states", "program": "our DFT code", "known_error": "In our tests on 61 crystals, our DFT code and VASP agreed within 0.05 eV on a centre and 1 point on a share nine times in ten, but another choice of orbitals often changes a share by 10 to 60% of itself, and typically moves a centre by 0.1 eV, or by 0.3 for an early metal's d and 0.7 for a metal's p."}, "notes": ["Our DFT code projects the states on free atoms' orbitals, made orthogonal by Löwdin's method, and our own script averages over energy, so counts and shares are approximate.", "A shell's centre is the mean energy of the middle 80% of its filled states, over all its element's atoms, and its marks are the means around their 10% and 90% points. Its count includes its share of the bonds, so a formally empty shell has one too.", "Energies are from the Fermi level, and states are counted down to −12 eV, or −17 for Zr 4d, In 5s and In 5p. A shell may have gaps between its marks, so its centre is a mean and needn't be a level. Weight in a distant band can pull a mark far out, and the centre too.", "Densities of states are of both spins, and are converged to about 5%, except beside narrow peaks and in dips. Those at the Fermi level are averaged over about 0.1 eV, so beside a steep edge they take in its tail.", "The rest of the states lies in shells that aren't named, such as most elements' outer s, or in no orbital, as between the atoms. Most metals' empty p shells aren't projected on, so their neighbours' counts and shares take in part of that weight.", "These states are calculated without spin–orbit coupling, which would split In 5p and Ir 5d."], "caution": "The crystal's structure or ground state is in some doubt; see the notes after the results.", "structure": {"cell": {"a": 6.655, "b": 4.407, "c": 8.062}, "sites": [["Zr", "4c", 0.0179, 0.25, 0.1672], ["Ir", "4c", 0.2233, 0.25, 0.8906], ["In", "4c", 0.1399, 0.25, 0.5642]], "relaxed_in": "r²SCAN", "starting_structure": "a calculated one from the Alexandria database"}, "values": {"filled_shells": {"Zr 4d": {"electrons_per_atom": 2.9, "centre_eV": -2.6, "lower_mark_eV": -5.2, "upper_mark_eV": -0.5}, "Ir 5d": {"electrons_per_atom": 8.0, "centre_eV": -3.02, "lower_mark_eV": -4.3, "upper_mark_eV": -1.8}, "In 5s": {"electrons_per_atom": 1.1, "centre_eV": -6.56, "lower_mark_eV": -8.7, "upper_mark_eV": -2.2}, "In 5p": {"electrons_per_atom": 2.3, "centre_eV": -3.43, "lower_mark_eV": -6.7, "upper_mark_eV": -0.7}}, "states_at_the_fermi_level_per_eV_per_atom": 0.48, "mean_states_per_eV_per_atom_in_ranges_from_the_fermi_level": {"−1.5 to 0 eV": 0.5, "−0.3 to 0 eV": 0.38, "0 to 0.3 eV": 0.59, "0 to 1.5 eV": 0.47}, "shares_at_the_fermi_level_percent": {"Zr 4d": 48, "Ir 5d": 21, "In 5p": 19, "In 5s": 2, "the rest": 10}, "states_at_the_fermi_level_per_eV_per_atom_of_its_element": {"Zr 4d": 0.7, "Ir 5d": 0.3, "In 5s": 0.026, "In 5p": 0.28}}, "ground_state": {"method": "r²SCAN", "program": "our DFT code", "energy_above_hull_meV_per_atom": 24, "magnetic_order": "none"}, "notes_on_the_results": {"notes": ["Within 1.5 eV of the Fermi level the density of states, per eV and atom and averaged over about 0.1 eV, is highest (0.92) at +0.55 eV. It stays above half of that from −0.03 to +0.83 eV. Within 1.5 eV of the Fermi level it is lowest (0.14) at +1.20 eV.", "The remaining notes are on the crystal's structure and ground state.", "Another structure of this formula, one from OQMD in space group P-62m, lies 20 meV per atom below the crystal."]}, "run_times": {"this_property": ["Our DFT code, r²SCAN single point with density of states (12 atoms, 240 k-points, 1,200-point k-mesh for the density of states): 39 s on 16 vCPUs (AMD EPYC)."]}}